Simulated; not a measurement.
{"material": "amorphous Zr₄₂Te₅₈ oxide", "nominal_atomic_percent": {"O": 66.67, "Te": 19.33, "Zr": 14.0}, "how_its_cells_were_made": "The learned potential PET-MAD-S 1.6 cooled 6 melts of about 100 atoms (starting temperature 3300 to 3800 K) at 73 to 83 K/ps, with its pressure corrected to DFT's, to 45% of their starting temperature, and then to 300 K in a few ps. VASP, in r²SCAN+rVV10 without spin, then relaxed each glass's atoms and volume at 0 K. Springs kept the hot anions from pairing. So fast a quench leaves more disorder than a real glass has, and the composition may really crystallise or unmix.", "cell": "Number 3 of 6. One cell's values scatter about the glass's.", "atoms_in_the_cell": {"O": 68, "Te": 20, "Zr": 14}, "structure": {"method": "A learned potential's quench, last relaxed in r²SCAN+rVV10 by our DFT code.", "cubic_cell_side_angstrom": 11.466, "positions_angstrom": {"O": [[11.17, 3.2, 3.82], [1.04, 6.97, 6.37], [3.14, 9.5, 9.11], [1.23, 10.62, 3.58], [5.8, 9.25, 8.2], [7.39, 5.88, 5.45], [1.09, 7.66, 9.07], [6.55, 0.29, 0.57], [8.11, 7.66, 9.21], [7.76, 8.3, 3.82], [7.71, 5.65, 10.96], [0.99, 10.64, 8.89], [9.87, 4.74, 5.51], [3.72, 3.98, 2.54], [2.39, 10.76, 6.51], [6.13, 1.61, 7.83], [5.07, 3.01, 5.3], [9.88, 6.96, 4.35], [1.22, 1.73, 5.49], [9.25, 8.32, 0.25], [9.56, 6.05, 1.9], [8.99, 10.22, 2.42], [6.3, 5.08, 8.51], [3.51, 6.55, 2.34], [11.3, 8.46, 2.39], [2.28, 3.07, 0.58], [8.45, 4.15, 3.36], [4.21, 9.75, 0.27], [6.67, 10.58, 4.16], [7.74, 0.04, 9.38], [4.43, 6.89, 8.91], [4.47, 5.28, 6.54], [4.67, 3.36, 9.45], [7.27, 3.54, 6.62], [7.39, 1.65, 5.0], [6.87, 9.33, 10.69], [10.79, 0.46, 7.03], [0.19, 4.56, 1.39], [3.42, 2.08, 6.93], [3.47, 1.38, 4.01], [11.19, 3.17, 7.99], [0.9, 4.29, 6.04], [1.01, 5.82, 3.5], [7.96, 8.54, 6.49], [5.7, 7.19, 11.0], [6.09, 2.52, 2.92], [1.64, 6.93, 0.37], [11.3, 2.24, 11.45], [0.23, 9.44, 6.33], [7.71, 11.02, 6.75], [6.16, 5.4, 3.09], [2.43, 1.35, 9.7], [6.01, 4.07, 0.64], [9.04, 3.53, 0.91], [10.31, 0.36, 4.34], [4.79, 11.34, 2.49], [4.88, 11.37, 9.91], [2.12, 8.24, 4.21], [3.58, 5.01, 11.15], [11.05, 0.28, 1.58], [9.84, 9.9, 8.75], [0.89, 4.46, 10.13], [2.1, 0.38, 0.8], [2.44, 4.3, 8.17], [3.46, 7.95, 6.61], [7.38, 7.25, 1.48], [4.94, 11.39, 5.9], [1.15, 9.54, 11.3]], "Te": [[0.4, 7.9, 10.81], [7.66, 7.58, 11.04], [5.05, 7.01, 7.09], [10.58, 4.03, 11.35], [9.52, 0.52, 2.63], [3.83, 0.2, 7.34], [8.17, 9.78, 5.0], [10.79, 0.04, 8.84], [4.82, 2.84, 1.56], [5.11, 7.06, 3.3], [2.13, 6.45, 4.93], [7.83, 1.53, 6.88], [9.07, 6.45, 6.02], [1.57, 9.12, 2.56], [0.63, 4.83, 8.06], [1.04, 1.75, 1.49], [6.36, 0.99, 10.2], [3.02, 2.8, 5.11], [5.73, 10.16, 1.39], [11.05, 2.9, 5.77]], "Zr": [[0.53, 11.12, 5.43], [2.68, 3.32, 9.99], [7.75, 5.05, 1.6], [10.53, 5.05, 3.41], [6.92, 3.98, 4.61], [5.53, 0.8, 4.21], [5.49, 5.24, 10.29], [4.87, 8.79, 9.86], [2.36, 5.24, 1.28], [2.52, 10.97, 10.46], [1.71, 8.78, 7.48], [5.35, 3.65, 7.49], [7.79, 9.58, 8.43], [9.22, 8.08, 2.4]]}}, "density": {"method": "The volume that VASP's r²SCAN+rVV10 gave after the learned potential's quench.", "known_error": "It was 4% from the measured density (root mean square) in 45 oxide glasses and dense films.", "g_per_cm3": 5.42}, "thermal_conductivity": {"method": "Calculated by the harmonic theory of Allen and Feldman, in r²SCAN+rVV10 without spin, by our plane-wave PAW DFT code. That relaxed the cell's atoms again at its volume, to 0.003 eV/Å, and found its force constants by perturbation theory, at 500 eV and Γ. They were interpolated to 4×4×4 wavevectors, with the long-ranged forces of the Born charges. A mode's diffusivity sums its couplings to the others by the heat flux, and we gave that sum's delta function a Gaussian's standard deviation of 1 meV, which is four spacings of the lower half of the modes. The modes have Bose–Einstein statistics, and the structure is frozen at every temperature. Anharmonicity, the long free paths of sound waves, any electrons' heat and a film's interfaces are left out.", "known_error": "It usually reads low, and it failed its check on films. For about 55 bulk oxide glasses at room temperature, it gave a median 0.8 of the measured value, and 0.65 to 1.1 for eight in ten. About a quarter of those were measured as diffusivities, which we multiplied by our own heat capacities. For 19 oxide and nitride films the median was 0.8 too, but that range was 0.5 to 1.6, and it predicted the changes between one laboratory's films no better than assuming none. In–Zn and In–Ga–Zn oxides read 0.45 to 0.75, and no oxide of Hf or Zr could be checked. Other temperatures are nearly unchecked, and the cold values can be much lower still, as Si₃N₄'s was at 100 K.", "at_300_k_w_per_m_k": 0.607, "along_x_y_and_z_at_300_k_w_per_m_k": [0.549, 0.644, 0.629], "by_temperature_w_per_m_k": {"100 K": 0.317, "150 K": 0.429, "200 K": 0.509, "250 K": 0.566, "300 K": 0.607, "400 K": 0.659, "500 K": 0.688, "600 K": 0.705}}, "dielectric_response": {"method": "Perturbation theory in r²SCAN+rVV10 by our DFT code, on a shifted 2×2×2 mesh, with the ions' part from the harmonic modes at Γ. One soft mode can dominate that part in a cell.", "known_error": "These weren't themselves checked against measurements. In 356 oxide cells both constants were a median 2% above those of a method in VASP, whose static constant erred by about 25% against measured oxides. That one was 1.6 to 1.8 times too high for five of nine films with much La or Zr, and only 0.4 to 0.6 of the four highest measured constants, those of Nb₂O₅, SrTa₂O₆, LaLuO₃ and a bismuth borate.", "electronic_dielectric_constant": 4.54, "static_dielectric_constant": 18.4, "mean_born_charges_e": {"O": -2.28, "Te": 4.06, "Zr": 5.29}}, "run_times": ["r²SCAN+rVV10 relaxation, perturbation theory with a field and Allen–Feldman sums in our DFT code (102 atoms): 678 s on 16 vCPUs (AMD EPYC)."]}